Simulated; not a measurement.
{"formula": "K3Pb2NpSe6", "space_group": "C2/m", "property": "Mössbauer parameters", "of": {"nucleus": "237Np"}, "method": {"name": "r²SCAN+rVV10", "program": "dft", "known_error": "In our tests its isomer shifts missed 6 measured ones by 6 mm/s on average, of a range of 92."}, "notes": ["The parameters are for atoms at rest. They are calculated with harder PAW data than usual. Velocities are for the γ ray of 59.54 keV. The coupling is eQVzz, for the ground level's tabulated quadrupole moment Q of +3886 mb (Stone, IAEA, INDC(NDS)-0833, 2021).", "The isomer shift is against NpAl₂, from the density at the nucleus by a straight line that is fitted to the measured shifts of 6 sites. So few sites, of which only one is in a metal, make the known error itself unsure. The one of Np(VI) was missed by 16 mm/s when it was left out of the fit. We haven't compared this nucleus's calculated couplings with measured ones.", "Spin–orbit coupling is left out, which can move the gradients at and beside Pb and Np. In our tests it moved some heavy elements' by next to nothing, and Bi's in Bi₂Se₃ by over half.", "The gradients are those of the magnetic state, whose order, uneven filling of the orbitals or slight distortion can give a site a gradient or an asymmetry that the structure's symmetry forbids.", "The remaining notes are on the crystal's structure and ground state.", "A partly filled 5f shell has several states in r²SCAN, and a calculation can end in one that is up to 0.1 eV per atom above the lowest, with another gap and another ranking of the magnetic orders.", "The ground state's moments on neptunium are the spins alone, without the orbital moments that spin–orbit coupling brings. The real moments on neptunium, and their order, may be quite different, or they may vanish.", "r²SCAN+rVV10 can give a metal moments that are too large, or that the real one lacks, and can choose the wrong order."], "structure": {"cell": {"a": 7.483, "b": 12.908, "c": 7.904, "beta": 108.3}, "sites": [["K", "2a", 0, 0, 0], ["K", "4g", 0, 0.3254, 0], ["Pb", "4h", 0, 0.1654, 0.5], ["Np", "2d", 0, 0.5, 0.5], ["Se", "4i", 0.2612, 0, 0.7142], ["Se", "8j", 0.2262, 0.3437, 0.7114]], "relaxed_in": "r²SCAN+rVV10", "starting_structure": "a calculated one from the Alexandria database"}, "values": {"sites": {"Np": {"isomer_shift_mm_per_s": -5, "quadrupole_coupling_mm_per_s": null}}}, "ground_state": {"method": "r²SCAN+rVV10", "program": "dft", "energy_above_hull_meV_per_atom": 9, "magnetic_order": "antiferromagnetic"}, "notes_on_the_results": {"notes": ["At Np the calculation gives a quadrupole coupling eQVzz of +2.22 mm/s, from Vzz = +1.13 along c and η = 0.03, with Vzz in 10²¹ V/m².", "No quadrupole coupling is given as a value, since the f shell may be partly filled, and this calculation can't be relied on for which of its orbitals are filled.", "No hyperfine field is given, since at Np it usually comes mostly from the 5f electrons' orbital moment, which needs spin–orbit coupling.", "The remaining notes are on the crystal's structure and ground state.", "The ground state's Fermi level lies about 0.3 eV below a gap of about 0.8 eV, with 2 holes between them for every 24 atoms. r²SCAN puts the filled 5f levels of neptunium too high and the empty ones too low, which can close a gap."]}, "run_times": {"this_property": ["r²SCAN+rVV10 single point with electric field gradients, with its SCF unconverged, 2 runs (24 atoms, spin-polarised, 800 eV cutoff): 13 min (144 k-points) and 30 min (280 k-points) on 32 vCPUs (AMD EPYC).", "r²SCAN+rVV10 single point with electric field gradients, 2 runs (24 atoms, spin-polarised, 800 eV cutoff): 15 min (144 k-points) and 31 min (280 k-points) on 32 vCPUs.", "Together these used 47 vCPU-hours."]}}